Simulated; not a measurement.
{"formula": "EuFeO3", "space_group": "Pnma", "property": "relaxed structure and formation energy", "method": {"name": "r²SCAN+U (U = 2.5 eV on Fe)", "program": "dft", "known_error": "On oxides and halides with a U in our tests, it missed measured formation enthalpies by 0.03 eV per atom and volumes by 1% on average. Its competing phases and elements may have used one too. Put on one zero, their energies agreed within 0.13 meV per atom in nine of ten, but about one magnetic run in fifty ended in another state."}, "notes": ["A learned potential took the relaxation's first steps, and DFT finished it. No distortion of lower symmetry was looked for, except any that an order of spins or orbitals brings, so the crystal may be unstable against one.", "The hull is built from a list of measured and predicted phases of these elements, in the same method. Most of those were relaxed by a learned potential and then loosely by DFT, which in a few left the potential's cell as it was.", "The energies of the metals with a U, and of O₂, F₂ and Cl₂, each have a shift that is fitted to measured formation enthalpies.", "A label such as O1 counts that element's sites, in the structure's order.", "The formation energy is relative to distorted bcc Eu (antiferromagnetic in r²SCAN), Fe's fitted energy and O₂'s fitted energy.", "r²SCAN puts Eu's filled 4f levels too high, which narrows the gap of a compound of divalent Eu or closes it, and its volume can be 5% too small. It also binds trivalent Eu too weakly, by about 0.6 eV for each Eu atom beyond its usual error, in our test against measurement.", "Beside the open 4f shell of trivalent Ce, Eu or Yb, the gap in r²SCAN+U usually opens at the 4f levels, and was 4 to 8 times too narrow in our tests on five oxides.", "r²SCAN+U can choose the wrong magnetic order, or give one to a crystal that really has none."], "caution": "Some of these results are doubtful; see the notes after them.", "structure": {"cell": {"a": 5.565, "b": 7.716, "c": 5.412}, "sites": [["Eu", "4c", 0.0502, 0.25, 0.493], ["Fe", "4a", 0, 0, 0], ["O", "4c", 0.472, 0.25, 0.5895], ["O", "8d", 0.1944, 0.5448, 0.6938]], "relaxed_in": "r²SCAN+U (U = 2.5 eV on Fe)", "before_relaxation": {"source": "a measured one from the Crystallography Open Database", "space_group": "Pnma", "cell": {"a": 5.606, "b": 7.685, "c": 5.372}, "sites": [["Eu", "4c", 0.0601, 0.25, 0.4856], ["Fe", "4a", 0, 0, 0], ["O", "4c", 0.468, 0.25, 0.5978], ["O", "8d", 0.1994, 0.5506, 0.6977]]}}, "values": {"formation_energy_eV_per_atom": -2.512, "energy_above_hull_meV_per_atom": 0, "band_gap_eV": 0.16, "gap_is_direct": false, "least_direct_gap_eV": 0.22, "density_g_per_cm3": 7.31, "volume_Å3_per_atom": 11.62, "magnetic_order": "ferrimagnetic", "kind_of_order_is_decided_in_this_method": true, "net_moment_μB_per_formula_unit": 6.0, "dimensions_of_bonding": 3, "is_polar": false, "nearest_neighbours_Å": {"Fe–O": 2.0, "Eu–O": 2.3}, "neighbours": {"Eu": "8 O at 2.30 to 2.67 Å [2 more O at 3.18 to 3.26 Å]", "Fe": "6 O (2 at 2.00, 2 at 2.01 and 2 at 2.03 Å) [FeO₆ octahedron]", "O1": "2 Fe at 2.00 Å (150° apart) and 2 Eu at 2.30 and 2.40 Å", "O2": "2 Fe at 2.01 and 2.03 Å (148° apart) and 3 Eu (1 at 2.32, 1 at 2.65 and 1 at 2.67 Å)"}, "shortest_distances_of_other_pairs_Å": {"Eu–Fe": 3.16, "Eu–Eu": 3.83, "Fe–Fe": 3.86}, "lowest_mixture_of_other_formulas": [{"formula": "Eu3Fe5O12", "space_group": "Ia-3d", "share_of_atoms": 0.8, "formation_energy_eV_per_atom": -2.333, "structure_is_from": "the Materials Project"}, {"formula": "Eu2O3", "space_group": "Ia-3", "share_of_atoms": 0.2, "formation_energy_eV_per_atom": -3.226}], "energy_above_that_mixture_meV_per_atom": 0}, "measured": ["Measured at an unlisted temperature: a = 5.606 Å, b = 7.685 Å and c = 5.372 Å (Marezio et al., Acta Crystallographica B 26, 2008, 1970; COD 2107085). The relaxed volume is 0.4% larger. In the measured cell, the relaxed fractional coordinates put every atom within 0.07 Å of its measured place.", "Measured on EuFeO3 (Pnma): band gap 2.31 eV (nanostructure, diffuse reflectance).", "Measured on EuFeO3 (Pnma): band gap 2.5 eV (film, spectroscopic ellipsometry).", "Measured: density 7.333 g/cm³ (perovskite, from unit-cell volume).", "Measured: formation enthalpy -1286 kJ/mol (298.15 K, solid-state electrochemical cells and DSC).", "Measured: formation enthalpy -1281 kJ/mol, or -2.655 eV/atom (compiled experimental thermochemistry).", "Measured: saturation moment per atom 0.008 μB (orthoferrite, in a saturating field, weak ferromagnetic moment of canted antiferromagnet).", "Measured: volume 11.57 Å³/atom (diffraction)."], "notes_on_the_results": {"notes": ["Through its 8 O, Eu shares faces with 2 Fe, edges with 4 Eu and 4 Fe, and corners with 6 Eu and 2 Fe. Through its 6 O, Fe shares faces with 2 Eu, edges with 4 Eu, and corners with 2 Eu and 6 Fe (Fe–O–Fe 148 to 150°).", "Another structure of this formula, one from the Materials Project in space group Imma, lies 39 meV per atom above the crystal.", "Its Eu has a moment of about 6 μB, which marks it as trivalent, or nearly so. The real trivalent ion has no moment in its ground state, since its orbital moment, which is left out here, cancels its spin. r²SCAN+U also puts its one empty majority-spin 4f level at or just above the Fermi level, which closes any real gap or makes it far too narrow.", "Occupations of the d shells' natural orbitals, out of 1 for each spin, with U = 2.5 eV on Fe: Fe, majority 1.00 × 3, 0.98 × 2 and minority 0.28, 0.27, 0.10 × 2, 0.09.", "The electrons with a U may settle in several states, and this is the lowest that a search found in this cell.", "The band gap is indirect, from the zone-boundary point k = (0, 0.5, 0.5) to the zone-boundary point k = (0.5, 0, 0.5). Both edges of the gap belong to the majority spin. The least direct gap within one spin lies at the zone-boundary point k = (0, 0.5, 0.5). Here k is in the reciprocal axes of the conventional cell."]}, "run_times": {"relaxation_and_ground_state": ["r²SCAN+U single point, 5 runs (20 atoms, spin-polarised): from 16 s (24 k-points, light settings) to 25 s (36 k-points) on 4 vCPUs (AMD EPYC), summing to 1.8 min.", "r²SCAN+U single point, 43 runs (spin-polarised): from 11 s (20 atoms, 120 k-points, light settings) to 39 s (20 atoms, 180 k-points) on 16 vCPUs (AMD EPYC), summing to 17 min.", "r²SCAN+U search for the lowest filling of the orbitals, 2 runs (20 atoms, spin-polarised, light settings): 31 s (12 k-points) and 3.8 min (18 k-points) on 4 vCPUs (AMD EPYC).", "r²SCAN+U relaxation, 3 runs (20 atoms, spin-polarised): from 29 s (90 k-points, 6 steps) to 46 s (90 k-points, 5 steps) on 16 vCPUs (AMD EPYC), summing to 1.8 min.", "r²SCAN+U single point with band energies, 2 runs (20 atoms, 180 k-points, spin-polarised): 26 s (bands at 45 k-points) and 44 s (bands at 168 k-points) on 16 vCPUs (AMD EPYC).", "Together these used 5.9 vCPU-hours."]}}